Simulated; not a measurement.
{"formula": "V2O5", "space_group": "Pbam", "property": "Bader charges", "method": {"name": "r²SCAN, with Bader's analysis of the density", "program": "our DFT code", "known_error": "In our tests on over 100 crystals, our DFT code's and VASP's mean charges of an element differed by 0.01 e in the median, and by about 0.3 e at most, in perchlorates, where our DFT code's match a calculation with all the electrons."}, "notes": ["Sites are numbered by element in the order of the structure's list, and are given only where an element's atoms differ by 0.05 e or more.", "A Bader charge is not an oxidation state: in a salt it's usually smaller, and in an alloy it also counts how the atoms share the space.", "Our own script averages the atoms' charges, and gives any maximum of the density on a bond between two like atoms of a non-metal or metalloid to those atoms.", "The remaining notes are on the crystal's structure and ground state.", "The gap in r²SCAN is typically 20 to 30% too narrow, by our tests."], "caution": "The crystal's structure or ground state is in some doubt; see the notes after the results.", "values": {"mean_charges_e": {"V": 2.32, "O": -0.93}, "charges_of_unlike_sites_e": {"O1": -0.98, "O2": -0.85, "O3": -0.98}, "mean_basin_volumes_Å3": {"V": 7.2, "O": 15.8}}, "structure": {"cell": {"a": 4.875, "b": 12.166, "c": 3.222}, "sites": [["V", "4g", 0.1268, 0.1363, 0], ["O", "2a", 0, 0, 0], ["O", "4g", -0.1519, 0.2079, 0], ["O", "4h", 0.2152, 0.6283, 0.5]], "relaxed_in": "r²SCAN", "starting_structure": "a calculated one from the Materials Project"}, "ground_state": {"method": "r²SCAN", "program": "our DFT code", "energy_above_hull_meV_per_atom": 62, "magnetic_order": "none"}, "notes_on_the_results": {"notes": ["The basins leave out 2% of the cell, where the density is under 0.001 electrons per bohr³.", "The remaining notes are on the crystal's structure and ground state.", "The crystal's relaxation moved far from the starting structure.", "The crystal lies 62 meV per atom above another structure of this formula, one from our own calculations in space group P4/n.", "Another structure of this formula, a measured one (COD 2020756) in space group Pmmn, lies 50 meV per atom below the crystal."]}, "run_times": {"this_property": ["Our DFT code, r²SCAN single point with Bader charges (14 atoms, 192 k-points): 21 s on 4 vCPUs (AMD EPYC)."]}}